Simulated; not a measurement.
{"formula": "Ca3Ge2P4", "space_group": "P2_1/c", "property": "self-trapping of a carrier as a small polaron", "of": {"carrier": "hole"}, "method": {"name": "r²SCAN supercell at one k-point, searched from several distortions in PBEsol, with the carrier's self-interaction avoided by taking its energy from an orbital of the distorted, neutral cell and its forces from a run with a twentieth of it", "program": "VASP 6.6.1, with our DFT code for the permittivities", "known_error": "In 34 cases in oxides and halides, of which only three were free holes, it agreed with measurement on whether a carrier traps itself."}, "notes": ["A starting distortion around a single atom was calculated for P, and for no other element. A lower state may have been missed, since the starting structures covered three of the four sites of P.", "Only a few of the crystal's bonds and sites were distorted, so a trap elsewhere isn't ruled out."], "values": {"trapping_energy_eV": 0.0}, "structure": {"cell": {"a": 7.127, "b": 17.474, "c": 7.056, "beta": 111.73}, "sites": [["Ca", "4e", 0.2157, 0.1831, 0.0117], ["Ca", "4e", 0.2571, 0.0607, 0.5115], ["Ca", "4e", 0.2622, 0.5596, 0.5043], ["Ge", "4e", 0.2092, 0.6259, 0.0303], ["Ge", "4e", 0.3187, 0.742, 0.9158], ["P", "4e", 0.0049, 0.5592, 0.7502], ["P", "4e", 0.0367, 0.6852, 0.224], ["P", "4e", 0.4905, 0.1974, 0.7731], ["P", "4e", 0.4998, 0.5661, 0.2448]], "relaxed_in": "r²SCAN", "starting_structure": "a measured one from the Crystallography Open Database"}, "ground_state": {"method": "r²SCAN", "program": "our DFT code", "energy_above_hull_meV_per_atom": 0, "magnetic_order": "none"}, "notes_on_the_results": {"notes": ["The supercell has 108 atoms, and its images lie 11.7 Å apart. In that cell, at one mean-value k-point, away from Γ, VASP relaxed five starting distortions with PBEsol, in which none bound the hole, and then the likeliest of them with r²SCAN. In r²SCAN, at that k-point, the undistorted cell's highest filled orbital is 69% on P, 22% on Ge and 10% on Ca, counting only what lies within spheres about the atoms.", "No self-trapped hole was found. From the likeliest starting structure it spread too far to count as localised in both functionals, even when the forces that it exerts on the atoms were artificially increased. So the trapping energy is given as 0. A large polaron, wider than the cell, isn't ruled out.", "The remaining notes are on the crystal's structure and ground state.", "At its size, the gap in r²SCAN is typically 20 to 40% too narrow, by our tests, and can be under half the real one."]}, "run_times": {"this_property": ["Our DFT code, r²SCAN single point (36 atoms, 12 k-points): 24 s on 4 vCPUs (AMD EPYC).", "Our DFT code, r²SCAN DFPT Γ-point phonons, permittivity and Born charges with their ground state (36 atoms, 30 k-points, further k-points of its own for the field's response): 10 min on 16 vCPUs (AMD EPYC).", "pydefect, finite-size charge corrections, 2 runs: 3 to 4 s each on 4 vCPUs (AMD EPYC)."]}}